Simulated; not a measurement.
{"formula": "C16H16Cl2GaNO3", "space_group": "P-1", "property": "band gap", "method": {"name": "HSE06, without phonons or spin–orbit coupling, but for the values that name the coupling", "program": "dft", "known_error": ""}, "notes": ["HSE06's band edges were sought on its k-mesh, at points where the ground state's bands lie at or near their edges, and where its own levels pointed to a narrower gap. So a place that symmetry doesn't fix is usually taken from those bands, and is only rough.", "Coordinates of k are in the reciprocal axes of the conventional cell."], "values": {"band_gap_eV": 2.49, "gap_type": "indirect, but nearly direct", "valence_top_at": "zone-boundary point k = (0.5, −0.5, 0)", "conduction_bottom_at": "zone-boundary point k = (0.5, 0, 0)", "least_direct_gap_eV": 2.51, "least_direct_gap_at": "near k = (−0.5, 0.33, 0.17)", "band_gap_with_spin_orbit_eV": 2.49}, "structure": {"cell": {"a": 7.404, "b": 10.075, "c": 11.498, "alpha": 96.33, "beta": 94.31, "gamma": 110.88}, "sites": [["N", "2i", 0.209, 0.2537, 0.4028], ["H", "2i", 0.0497, 0.8524, 0.802], ["H", "2i", 0.0934, 0.7059, 0.9507], ["H", "2i", 0.1005, 0.5569, 0.0782], ["H", "2i", 0.0997, 0.0575, 0.297], ["H", "2i", 0.1292, 0.4037, 0.7204], ["H", "2i", 0.0987, 0.8423, 0.3317], ["H", "2i", 0.1851, 0.6846, 0.4588], ["H", "2i", 0.1357, 0.5314, 0.6257], ["H", "2i", 0.2575, 0.3771, 0.9247], ["H", "2i", 0.3409, 0.5594, 0.7284], ["H", "2i", 0.331, 0.6726, 0.2599], ["H", "2i", 0.3536, 0.7832, 0.6591], ["H", "2i", 0.3673, 0.2823, 0.8259], ["H", "2i", 0.3908, 0.0716, 0.21], ["H", "2i", 0.4096, 0.9539, 0.0878], ["H", "2i", 0.3859, 0.8884, 0.8519], ["Ga", "2i", 0.3321, 0.3801, 0.5553], ["C", "2i", -0.0105, 0.655, 0.8726], ["C", "2i", 0.035, 0.2618, 0.2114], ["C", "2i", 0.1184, 0.4918, 0.1438], ["C", "2i", 0.1665, 0.3259, 0.3128], ["C", "2i", 0.1694, 0.1152, 0.3842], ["C", "2i", 0.1701, 0.8837, 0.4211], ["C", "2i", 0.2146, 0.0306, 0.4638], ["C", "2i", 0.2175, 0.7965, 0.4912], ["C", "2i", 0.2219, 0.4779, 0.6682], ["C", "2i", 0.248, 0.558, 0.2452], ["C", "2i", 0.2701, 0.4758, 0.3311], ["C", "2i", 0.306, 0.0883, 0.5809], ["C", "2i", 0.309, 0.2892, 0.9093], ["C", "2i", 0.3143, 0.8532, 0.6058], ["C", "2i", 0.3593, -0.0041, 0.6499], ["C", "2i", 0.4871, 0.0248, 0.1686], ["O", "2i", 0.3425, 0.2197, 0.6286], ["O", "2i", 0.3855, 0.5321, 0.4337], ["O", "2i", 0.4563, 0.0616, 0.7581], ["Cl", "2i", 0.1082, 0.1256, 0.9078], ["Cl", "2i", 0.4951, 0.3148, 0.0261]], "relaxed_in": "r²SCAN+rVV10", "starting_structure": "a measured one from the Crystallography Open Database"}, "ground_state": {"method": "r²SCAN+rVV10", "program": "dft", "energy_above_hull_meV_per_atom": 261, "band_gap_eV": 1.84, "magnetic_order": "none"}, "notes_on_the_results": {"notes": ["Spin–orbit coupling doesn't change the gap in r²SCAN on this structure, and so is taken not to change HSE06's.", "The remaining notes are on the crystal's structure and ground state.", "Its volume ends 5% smaller than in the measured structure from which it began. The calculation leaves out thermal and zero-point expansion."]}, "run_times": {"this_property": ["HSE06 single point with band energies (78 atoms, 12 k-points, bands at 7 k-points): 69 s on 32 vCPUs (Intel Xeon).", "r²SCAN single point, 2 runs (78 atoms): 8 s (12 k-points) and 42 s (60 k-points) on 16 vCPUs (Intel Xeon).", "r²SCAN single point with band energies, 2 runs (78 atoms, 12 k-points): 34 s (bands at 70 k-points) and 48 s (bands at 53 k-points) on 16 vCPUs (Intel Xeon).", "r²SCAN+SOC single point with band energies (78 atoms, 12 k-points, with a search for the band edges over many further k-points): 45 s on 16 vCPUs (Intel Xeon).", "Together these used 84 vCPU-minutes.", "Of these, the runs added for a study of the band edges with spin–orbit coupling (methods run: r²SCAN, r²SCAN+SOC) used 47 vCPU-minutes.", "A calculation may also rest on runs that weren't added for it."]}}